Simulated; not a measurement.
{"formula": "Ag5CrBr8", "space_group": "Cmmm", "property": "band gap", "method": {"name": "HSE06, without phonons or spin–orbit coupling", "program": "dft", "known_error": "In our tests on 44 magnetic insulators of 3d metals, HSE06 missed the measured gap, mostly an edge of absorption, by 0.7 eV on average, and was usually too wide."}, "notes": ["The least direct gap is taken within one spin.", "Coordinates of k are in the reciprocal axes of the conventional cell.", "The remaining notes are on the crystal's structure and ground state.", "r²SCAN+U+rVV10 can choose the wrong magnetic order, or give one to a crystal that really has none."], "caution": "The crystal's structure or ground state is in some doubt; see the notes after the results.", "values": {"band_gap_eV": 1.7, "gap_type": "indirect", "valence_top_at": "zone-boundary point k = (0, 1, 0)", "conduction_bottom_at": "zone-boundary point k = (0.5, 0.5, 0.5)", "least_direct_gap_eV": 1.74, "least_direct_gap_at": "zone-boundary point k = (0, 1, 0)", "sizes_of_the_largest_moments_within_atomic_spheres_μB": {"Cr": 2.97}}, "structure": {"cell": {"a": 8.006, "b": 11.182, "c": 8.118}, "sites": [["Ag", "2a", 0, 0, 0], ["Ag", "8m", 0.25, 0.25, 0.2399], ["Cr", "2d", 0, 0, 0.5], ["Br", "4i", 0, 0.2571, 0], ["Br", "4j", 0, 0.2274, 0.5], ["Br", "8o", 0.227, 0, 0.2815]], "relaxed_in": "r²SCAN+U+rVV10 (U = 1 eV on Cr)", "starting_structure": "a calculated one, made by putting other elements into a structure from the Materials Project or the Crystallography Open Database and relaxing it with the learned potential PET-OMat"}, "ground_state": {"method": "r²SCAN+U+rVV10", "program": "dft", "energy_above_hull_meV_per_atom": 27, "band_gap_eV": 0.7, "magnetic_order": "ferromagnetic", "kind_of_order_is_decided_in_this_method": false}, "notes_on_the_results": {"notes": ["Both edges belong to the majority spin.", "The remaining notes are on the crystal's structure and ground state.", "The magnetic order is undecided, since the lowest states are too close to rank with confidence.", "The gap depends on the order: in r²SCAN+U+rVV10 and on the same k-points, another state, with opposed spins and no net moment, has a gap that is 0.09 eV wider."]}, "run_times": {"this_property": ["HSE06 single point with band energies (14 atoms, 3×3×3 k-mesh, bands at 10 k-points, spin-polarised): 30 s on 16 vCPUs (AMD EPYC)."]}}